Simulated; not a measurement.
{"series": "Guests put into the same voids of amorphous W₃₉Si₂₃N₃₈, in which only the guest changes", "guest": "La", "host": "amorphous W₃₉Si₂₃N₃₈", "what": "One extra La atom, put in turn into each cell's roomiest void and the roomiest that lies 4.5 Å or more from that, and the lowest way that was found out of the place in which it comes to rest. That can be the site of a host atom, which it has pushed away. These are single hops, often uphill or with neighbours moving too, and not a path across the film.", "method": "Plane-wave PAW DFT in our DFT code, in neutral cells at the host's own lattice, with a Gaussian smearing of 0.1 eV and no vibrational terms. r²SCAN relaxed the atoms to about 0.025 eV/Å, and ran climbing-image elastic bands to 0.06, at the one k-point (¼, ¼, ¼) and without the program's default test that a top has only one unstable direction. Its energies are single points with a search for lower electronic states, on a shifted 2×2×2 mesh, with a smooth cutoff centred on 510 eV, and are extrapolated to no smearing. PBEsol and RPBE have the same structures, scaled to the host's volume in that functional, with no relaxation or search of their own, so a very low barrier can come out negative. They start from r²SCAN's state, or for a foreign guest from V to Ni afresh, with a moment on it.", "search": "The learned potential PET-MAD-S 1.6 let the guest fall, up to six times, to any lower state that it found within 2 Å or behind a barrier under 0.3 eV. It then pulled it in up to 16 directions until it rested in a well 2 Å or more away, and relaxed up to six of those paths. r²SCAN ran up to four of the lowest. From r²SCAN's start, another learned potential then made bands to up to 32 points around the guest, and r²SCAN ran up to three of the lowest. Where r²SCAN met a lower start, both searches proposed again from there, for up to six rounds in all. r²SCAN's lowest band from the last start that moves the guest 1.8 Å or more is given, with any that ends in a well preferred.", "definitions": "The solution energy is the cell's with the guest, less the host's and that of an atom of the guest's element. Where the host relaxed to a lower state once the guest was taken out, that state is the reference (host_settled_by_eV). The barrier is the path's top over its start, and the top over the element is the sum of those two. Any settling of the glass along the path counts in its top and end. Where the guest's resting place includes the chief moves of a still lower state, which the same cell reached once a guest was taken out in another run, that one is the reference (host_settled_in_another_run_by_eV). An element's reference is its crystal, relaxed in each functional: double hexagonal close-packed La. A rate is (kT/h) exp(−barrier/kT), with that prefactor assumed, for a guest that is already at the start. It ignores the hop back, and so is no rate of diffusion. Neighbours lie within 0.45 Å of the sum of the two covalent radii. Charges and volumes are Bader's, and are null where the program warned of unstable basins at or beside the guest, and for Be, whose charges proved erratic. Moments are Hirshfeld's, and in a host that is otherwise no magnet a small one on the cell alone may be an artefact. atoms_near lists those within 3.6 Å of the guest, by their x, y and z from it in Å. band is at the one k-point, and gives each image's distance of the guest from its start in Å, and its energy in eV. Of the other bands, an unfinished one was usually stopped as too high, so its top is no saddle, and one to no well ends under 0.05 eV below its top. band's_warnings are the program's own codes. estimated_change_at_a_relaxed_volume_eV comes from the pressures and the bulk modulus, and isn't included in any value.", "lab_check": "This missed its check. It rests on three loose measurements of Cu's activation energy, with a mark of 25% on average. The last probably includes the energy of solution, and our mean top over the element is 58% under it. We found no value that we could use for amorphous Ta–N, Ta–Si–N, Ti–Si–N, W–N or a carbide. In 32 scored cases in metallic glasses the same barrier was on average 53% off, and too low in all. So these single hops' barriers and rates shouldn't be taken for those of long-range diffusion. No solution energy was checked.", "known_errors": "Sites differ, so in nitrides and carbides a case's mean solution energy has a standard error of about 0.24 eV (34% of its typical size), and its mean barrier one of 0.23 eV (18%). In other hosts those are 0.16 eV (26%) and 0.18 eV (16%). A missed path leaves a barrier too high, and a missed site leaves a solution energy too high and usually its barrier too low. A settling of the glass that no run exposed counts as binding, and leaves a solution energy too low. The later rounds of the search lowered the first round's top by over 0.1 eV in 161 of 791 voids. In 5% of hops the motion across the top is chiefly the host's, so the barrier of the guest's own step may differ. In 15 cases, a search twice as hard from another seed moved 90 solution energies by a mean of 0.24 eV (31% of their mean size): 22 down and 14 up by over 0.1 eV, and at worst by 2.0. It moved 88 barriers by a mean of 0.29 eV (22% of their mean size): 22 down and 24 up by over 0.1 eV, and at worst by 2.5. It moved those 15 cases' mean barriers by a mean of 0.16 eV (12% of their mean size). Going from the one k-point to the mesh moved 1309 barriers of voids and vacancies by a mean of 0.05 eV (5% of their mean size), and a 3×3×3 mesh then moved 16 voids' barriers by a mean of 0.02 eV (1% of their mean size). VASP's r²SCAN, on the same structures, differed from 23 barriers by a mean of 0.005 eV (0.5% of their mean size). The test of a top's order left 13 voids' barriers unchanged, 12 of them in metallic glasses. Three more, in trial cells of nitrides, gave no comparison, as the repeat found a lower start. No larger cell was tried.", "the_host": {"cells": "3 periodic cells with no surface, chosen from four or five for a low energy and no strong Bragg peak, though so small a cell can be partly ordered or demixed. Learned potentials quenched them from the melt (NEP89, under 1 GPa, at about 7 and 30 K/ps), with springs to keep hot anions from pairing. The learned PET-MAD-S 1.6 annealed each briefly and kept whichever of 330 or more local disturbances, swaps of unlike atoms among them, lowered it, and r²SCAN relaxed it to about zero stress. Such a glass can still settle further, and a deposited film can be more porous, less pure or crystalline.", "atoms_in_a_cell": {"N": 43, "Si": 26, "W": 43}, "in_r²SCAN_without_spin": {"density_g_cm3": 10.99, "one_cell's_rough_bulk_modulus_GPa": 190, "states_at_the_Fermi_level_per_eV_and_atom": 0.27, "mean_Bader_charges_e": {"N": -1.89, "Si": 1.61, "W": 0.91}}}, "over_the_voids": {"solution_energy_eV": {"count": 6, "r²SCAN's_range": [-4.0, -0.26], "r²SCAN's_standard_error": 0.56, "methods'_agreement_beyond_0.05_eV": {"on_each_member's_sign": {"agree": 6, "disagree": 0}, "on_each_pair's_order": {"agree": 15, "disagree": 0}}}, "barrier_eV": {"count": 6, "r²SCAN's_range": [2.5, 6.26], "r²SCAN's_standard_error": 0.63, "methods'_agreement_beyond_0.05_eV": {"on_each_member's_sign": {"agree": 6, "disagree": 0}, "on_each_pair's_order": {"agree": 14, "disagree": 0, "too_close_to_tell": 1}}}, "top_over_the_element_eV": {"count": 6, "r²SCAN's_range": [-0.3], "r²SCAN's_standard_error": 0.54, "methods'_agreement_beyond_0.05_eV": {"on_each_member's_sign": {"agree": 5, "disagree": 0, "too_close_to_tell": 1}, "on_each_pair's_order": {"agree": 14, "disagree": 1}}}}, "voids": [{"cell": 1, "doubts": ["Some of these results are doubtful; see the notes after them."], "solution_energy_eV": {"r²SCAN": -2.81, "PBEsol": -2.83, "RPBE": -2.29}, "barrier_eV": {"r²SCAN": 2.5, "PBEsol": 2.27, "RPBE": 2.11}, "top_over_the_element_eV": {"r²SCAN": -0.3, "PBEsol": -0.56, "RPBE": -0.18}, "end_over_start_eV": {"r²SCAN": 1.95, "PBEsol": 1.87, "RPBE": 1.72}, "log10_of_the_hop's_rate_per_s": {"100 °C": {"r²SCAN": -20.9, "PBEsol": -17.8, "RPBE": -15.7, "spread": 5.2}, "400 °C": {"r²SCAN": -5.6, "PBEsol": -3.9, "RPBE": -2.7, "spread": 2.9}}, "host_settled_by_eV": {"r²SCAN": 0.77}, "in_r²SCAN": {"start's_distance_from_the_void_Å": 0.5, "at_the_start": {"neighbours": {"N": {"count": 6, "shortest_Å": 2.42, "mean_Å": 2.63}, "Si": {"count": 5, "shortest_Å": 3.09, "mean_Å": 3.27}, "W": {"count": 7, "shortest_Å": 3.16, "mean_Å": 3.55}}, "charge_e": 1.86, "volume_Å³": 19.0, "moment_μB": 0.0}, "host_atoms_displaced_over_1_Å_at_the_start": {"N": 2, "Si": 2, "W": 1}, "rise_in_the_cell's_pressure_on_insertion_GPa": 1.99, "estimated_change_at_a_relaxed_volume_eV": {"solution_energy": -0.18, "barrier": -0.31}, "at_the_top": {"neighbours": {"N": {"count": 4, "shortest_Å": 2.32, "mean_Å": 2.36}, "Si": {"count": 3, "shortest_Å": 2.84, "mean_Å": 3.02}, "W": {"count": 7, "shortest_Å": 2.97, "mean_Å": 3.45}}, "charge_e": 1.7, "volume_Å³": 19.7, "moment_μB": 0.0}, "moving_most_across_the_top": "the guest", "at_the_end": {"neighbours": {"N": {"count": 6, "shortest_Å": 2.37, "mean_Å": 2.61}, "Si": {"count": 4, "shortest_Å": 2.81, "mean_Å": 3.01}, "W": {"count": 6, "shortest_Å": 3.0, "mean_Å": 3.49}}, "charge_e": 1.78, "volume_Å³": 18.4, "moment_μB": 0.0}, "jump_Å": 3.52, "neighbours_left_behind": 11, "other_atoms_that_moved_over_1_Å": [], "band": [[0.0, 0.0], [0.2, 0.21], [0.3, 0.37], [0.4, 0.4], [0.5, 0.74], [1.4, 1.95], [2.3, 2.55], [3.0, 2.32], [3.3, 2.06], [3.5, 1.92], [3.5, 1.95]], "band's_warnings": ["neb_end_point"], "other_bands'_tops_eV": ["5.37", "2.18 (to no well)", "3.44 (unfinished)", "5.38 (unfinished)", "5.89 (unfinished)"], "moved_with_spin": false, "rise_in_the_cell's_pressure_from_start_to_top_GPa": 1.76}, "notes_on_the_results": {"doubts": ["The host settled by 0.8 eV around this guest, so its cell is no longer quite the one that other guests met."]}}, {"cell": 1, "doubts": ["Some of these results are doubtful; see the notes after them."], "solution_energy_eV": {"r²SCAN": -4.0, "PBEsol": -3.94, "RPBE": -3.21}, "barrier_eV": {"r²SCAN": 6.26, "PBEsol": 5.75, "RPBE": 5.52}, "top_over_the_element_eV": {"r²SCAN": 2.26, "PBEsol": 1.81, "RPBE": 2.31}, "end_over_start_eV": {"r²SCAN": 2.76, "PBEsol": 2.62, "RPBE": 2.32}, "log10_of_the_hop's_rate_per_s": {"100 °C": {"r²SCAN": -71.6, "PBEsol": -64.8, "RPBE": -61.7, "spread": 9.9}, "400 °C": {"r²SCAN": -33.7, "PBEsol": -29.9, "RPBE": -28.2, "spread": 5.5}}, "host_settled_by_eV": {"r²SCAN": 1.46}, "in_r²SCAN": {"start's_distance_from_the_void_Å": 1.4, "at_the_start": {"neighbours": {"N": {"count": 6, "shortest_Å": 2.5, "mean_Å": 2.67}, "Si": {"count": 7, "shortest_Å": 3.09, "mean_Å": 3.35}, "W": {"count": 4, "shortest_Å": 3.37, "mean_Å": 3.52}}, "charge_e": 1.92, "volume_Å³": 19.9, "moment_μB": 0.0}, "host_atoms_displaced_over_1_Å_at_the_start": {"N": 1, "Si": 2, "W": 1}, "rise_in_the_cell's_pressure_on_insertion_GPa": 0.94, "estimated_change_at_a_relaxed_volume_eV": {"solution_energy": -0.07, "barrier": -0.31}, "at_the_top": {"neighbours": {"N": {"count": 8, "shortest_Å": 2.25, "mean_Å": 2.62}, "Si": {"count": 7, "shortest_Å": 2.71, "mean_Å": 3.03}, "W": {"count": 1, "shortest_Å": 2.84, "mean_Å": 2.84}}, "charge_e": 1.81, "volume_Å³": 17.8, "moment_μB": 0.0}, "moving_most_across_the_top": "the guest", "at_the_end": {"neighbours": {"N": {"count": 7, "shortest_Å": 2.41, "mean_Å": 2.66}, "Si": {"count": 6, "shortest_Å": 2.94, "mean_Å": 3.19}, "W": {"count": 6, "shortest_Å": 2.91, "mean_Å": 3.39}}, "charge_e": 1.73, "volume_Å³": 17.5, "moment_μB": 0.0}, "jump_Å": 6.23, "neighbours_left_behind": 17, "other_atoms_that_moved_over_1_Å": [], "band": [[0.0, 0.0], [0.0, 0.11], [0.8, 1.02], [1.6, 2.1], [2.4, 3.59], [3.2, 5.13], [3.6, 6.19], [4.5, 5.32], [5.4, 4.09], [6.2, 2.97], [6.2, 2.68]], "moved_with_spin": false, "rise_in_the_cell's_pressure_from_start_to_top_GPa": 2.17}, "notes_on_the_results": {"doubts": ["The host settled by 1.5 eV around this guest, so its cell is no longer quite the one that other guests met."]}}, {"cell": 2, "solution_energy_eV": {"r²SCAN": -2.52, "PBEsol": -2.48, "RPBE": -2.07}, "barrier_eV": {"r²SCAN": 2.5, "PBEsol": 2.46, "RPBE": 2.2}, "top_over_the_element_eV": {"r²SCAN": -0.01, "PBEsol": -0.01, "RPBE": 0.14}, "end_over_start_eV": {"r²SCAN": 2.38, "PBEsol": 2.25, "RPBE": 2.06}, "log10_of_the_hop's_rate_per_s": {"100 °C": {"r²SCAN": -20.9, "PBEsol": -20.4, "RPBE": -16.9, "spread": 4.0}, "400 °C": {"r²SCAN": -5.6, "PBEsol": -5.3, "RPBE": -3.4, "spread": 2.2}}, "in_r²SCAN": {"start's_distance_from_the_void_Å": 0.3, "at_the_start": {"neighbours": {"N": {"count": 6, "shortest_Å": 2.31, "mean_Å": 2.7}, "Si": {"count": 8, "shortest_Å": 2.92, "mean_Å": 3.23}, "W": {"count": 4, "shortest_Å": 3.48, "mean_Å": 3.81}}, "charge_e": 1.88, "volume_Å³": 19.2, "moment_μB": 0.0}, "host_atoms_displaced_over_1_Å_at_the_start": {}, "rise_in_the_cell's_pressure_on_insertion_GPa": 2.67, "estimated_change_at_a_relaxed_volume_eV": {"solution_energy": -0.18, "barrier": -0.24}, "at_the_top": {"neighbours": {"N": {"count": 4, "shortest_Å": 2.4, "mean_Å": 2.63}, "Si": {"count": 5, "shortest_Å": 2.75, "mean_Å": 3.04}, "W": {"count": 6, "shortest_Å": 3.16, "mean_Å": 3.66}}, "charge_e": 1.75, "volume_Å³": 20.1, "moment_μB": 0.0, "cell's_moment_μB": 0.6}, "moving_most_across_the_top": "the guest", "at_the_end": {"neighbours": {"N": {"count": 6, "shortest_Å": 2.45, "mean_Å": 2.65}, "Si": {"count": 6, "shortest_Å": 2.73, "mean_Å": 3.12}, "W": {"count": 5, "shortest_Å": 3.13, "mean_Å": 3.42}}, "charge_e": 1.7, "volume_Å³": 18.9, "moment_μB": 0.0, "cell's_moment_μB": 0.5}, "jump_Å": 2.57, "neighbours_left_behind": 10, "other_atoms_that_moved_over_1_Å": ["N 1.1"], "band": [[0.0, 0.0], [0.2, 0.18], [0.3, 0.34], [0.3, 0.22], [0.3, 0.08], [0.4, -0.01], [0.6, 0.45], [0.8, 1.23], [1.4, 2.15], [2.0, 2.61], [2.6, 2.47]], "other_bands'_tops_eV": ["4.00 (unfinished)"], "proposed_paths_that_gave_no_band": 2, "moved_with_spin": false, "rise_in_the_cell's_pressure_from_start_to_top_GPa": 1.45}}, {"cell": 2, "doubts": ["Some of these results are doubtful; see the notes after them."], "solution_energy_eV": {"r²SCAN": -0.26, "PBEsol": -0.8, "RPBE": -0.16}, "barrier_eV": {"r²SCAN": 2.8, "PBEsol": 2.93, "RPBE": 2.61}, "top_over_the_element_eV": {"r²SCAN": 2.54, "PBEsol": 2.13, "RPBE": 2.45}, "end_over_start_eV": {"r²SCAN": 2.75, "PBEsol": 2.91, "RPBE": 2.58}, "log10_of_the_hop's_rate_per_s": {"100 °C": {"r²SCAN": -24.9, "PBEsol": -26.7, "RPBE": -22.3, "spread": 4.4}, "400 °C": {"r²SCAN": -7.8, "PBEsol": -8.8, "RPBE": -6.4, "spread": 2.4}}, "in_r²SCAN": {"start's_distance_from_the_void_Å": 1.1, "at_the_start": {"neighbours": {"N": {"count": 4, "shortest_Å": 2.39, "mean_Å": 2.48}, "Si": {"count": 2, "shortest_Å": 2.78, "mean_Å": 2.94}, "W": {"count": 12, "shortest_Å": 2.87, "mean_Å": 3.43}}, "charge_e": 1.37, "volume_Å³": 17.5, "moment_μB": 0.0, "cell's_moment_μB": 0.6}, "host_atoms_displaced_over_1_Å_at_the_start": {}, "rise_in_the_cell's_pressure_on_insertion_GPa": 2.24, "estimated_change_at_a_relaxed_volume_eV": {"solution_energy": -0.13, "barrier": -0.19}, "at_the_top": {"neighbours": {"N": {"count": 5, "shortest_Å": 2.38, "mean_Å": 2.75}, "Si": {"count": 2, "shortest_Å": 3.13, "mean_Å": 3.36}, "W": {"count": 11, "shortest_Å": 2.92, "mean_Å": 3.43}}, "charge_e": 1.58, "volume_Å³": 19.2, "moment_μB": 0.0}, "moving_most_across_the_top": "the guest", "at_the_end": {"neighbours": {"N": {"count": 5, "shortest_Å": 2.43, "mean_Å": 2.74}, "Si": {"count": 2, "shortest_Å": 3.01, "mean_Å": 3.21}, "W": {"count": 12, "shortest_Å": 2.86, "mean_Å": 3.46}}, "charge_e": 1.53, "volume_Å³": 19.0, "moment_μB": 0.0}, "jump_Å": 2.46, "neighbours_left_behind": 8, "other_atoms_that_moved_over_1_Å": ["W 1.9", "Si 1.6", "W 1.2"], "band": [[0.0, 0.0], [0.3, 0.36], [0.6, 0.88], [0.8, 1.64], [0.9, 2.08], [1.6, 2.76], [2.1, 2.54], [2.2, 2.08], [2.2, 2.53], [2.4, 2.69], [2.5, 2.67]], "band's_warnings": ["neb_end_point"], "moved_with_spin": false, "rise_in_the_cell's_pressure_from_start_to_top_GPa": 1.38}, "notes_on_the_results": {"doubts": ["The end lies under 0.05 eV below the top, on the band or in the single points, so the guest may fall straight back."]}}, {"cell": 3, "solution_energy_eV": {"r²SCAN": -3.14, "PBEsol": -3.21, "RPBE": -2.48}, "barrier_eV": {"r²SCAN": 4.95, "PBEsol": 4.61, "RPBE": 4.34}, "top_over_the_element_eV": {"r²SCAN": 1.81, "PBEsol": 1.4, "RPBE": 1.86}, "end_over_start_eV": {"r²SCAN": 4.27, "PBEsol": 3.8, "RPBE": 3.62}, "log10_of_the_hop's_rate_per_s": {"100 °C": {"r²SCAN": -53.9, "PBEsol": -49.4, "RPBE": -45.7, "spread": 8.2}, "400 °C": {"r²SCAN": -23.9, "PBEsol": -21.4, "RPBE": -19.3, "spread": 4.6}}, "in_r²SCAN": {"start's_distance_from_the_void_Å": 1.5, "at_the_start": {"neighbours": {"N": {"count": 7, "shortest_Å": 2.27, "mean_Å": 2.67}, "Si": {"count": 4, "shortest_Å": 2.96, "mean_Å": 3.3}, "W": {"count": 6, "shortest_Å": 3.01, "mean_Å": 3.69}}, "charge_e": 1.91, "volume_Å³": 18.9, "moment_μB": 0.0, "atoms_near": "N -0.18 -0.58 -2.19; N -1.32 0.22 2.08; N 2.11 0.82 1.53; N 0.73 -1.70 2.05; N 1.43 -2.30 -0.67; N -1.75 2.17 -0.38; N -2.03 -1.93 0.32; Si 0.38 -2.16 -1.98; W 0.54 0.64 2.89; Si -2.23 -1.23 1.91; N 3.11 -0.07 -0.99; W 1.59 2.82 1.22; Si -0.67 3.13 -1.38; Si 3.44 0.87 0.42"}, "host_atoms_displaced_over_1_Å_at_the_start": {"W": 2}, "rise_in_the_cell's_pressure_on_insertion_GPa": 2.0, "estimated_change_at_a_relaxed_volume_eV": {"solution_energy": -0.09, "barrier": -0.31}, "at_the_top": {"neighbours": {"N": {"count": 7, "shortest_Å": 2.31, "mean_Å": 2.73}, "Si": {"count": 2, "shortest_Å": 2.86, "mean_Å": 2.89}, "W": {"count": 8, "shortest_Å": 3.06, "mean_Å": 3.47}}, "charge_e": 1.73, "volume_Å³": 19.1, "moment_μB": 0.0}, "moving_most_across_the_top": "the guest", "at_the_end": {"neighbours": {"N": {"count": 6, "shortest_Å": 2.27, "mean_Å": 2.62}, "Si": {"count": 3, "shortest_Å": 2.97, "mean_Å": 3.14}, "W": {"count": 8, "shortest_Å": 3.04, "mean_Å": 3.4}}, "charge_e": 1.74, "volume_Å³": 18.1, "moment_μB": 0.0}, "jump_Å": 3.25, "neighbours_left_behind": 10, "other_atoms_that_moved_over_1_Å": ["W 2.3", "W 1.2"], "band": [[0.0, 0.0], [0.1, 0.2], [0.3, 0.89], [0.6, 2.47], [0.9, 3.64], [1.8, 4.56], [2.6, 5.02], [3.0, 4.78], [3.1, 4.73], [3.2, 4.47], [3.2, 4.22]], "proposed_paths_that_gave_no_band": 1, "moved_with_spin": false, "rise_in_the_cell's_pressure_from_start_to_top_GPa": 2.19}}, {"cell": 3, "took_the_site_of_a_host_atom": "N", "solution_energy_eV": {"r²SCAN": -1.09, "PBEsol": -1.47, "RPBE": -1.09}, "end_over_start_eV": {"PBEsol": 3.59, "RPBE": 2.86}, "log10_of_the_hop's_rate_per_s": {"100 °C": {"r²SCAN": -39.3, "PBEsol": -39.5, "RPBE": -33.8, "spread": 5.7}, "400 °C": {"r²SCAN": -15.8, "PBEsol": -15.9, "RPBE": -12.7, "spread": 3.2}}, "host_settled_in_another_run_by_eV": {"r²SCAN": 0.94}, "in_r²SCAN": {"start's_distance_from_the_void_Å": 1.6, "at_the_start": {"neighbours": {"N": {"count": 5, "shortest_Å": 2.38, "mean_Å": 2.71}, "Si": {"count": 6, "shortest_Å": 3.07, "mean_Å": 3.29}, "W": {"count": 7, "shortest_Å": 2.92, "mean_Å": 3.45}}, "charge_e": 1.54, "volume_Å³": 18.7, "moment_μB": 0.0}, "host_atoms_displaced_over_1_Å_at_the_start": {"N": 1, "Si": 1, "W": 1}, "rise_in_the_cell's_pressure_on_insertion_GPa": 4.67, "estimated_change_at_a_relaxed_volume_eV": {"solution_energy": -0.48, "barrier": -0.54}, "at_the_top": {"neighbours": {"N": {"count": 5, "shortest_Å": 2.37, "mean_Å": 2.67}, "Si": {"count": 5, "shortest_Å": 2.77, "mean_Å": 2.94}, "W": {"count": 6, "shortest_Å": 2.79, "mean_Å": 3.52}}, "charge_e": 1.47, "volume_Å³": 19.2, "moment_μB": 0.0, "atoms_near": "N 0.77 1.09 1.95; N -0.89 -2.30 0.59; N 0.21 1.07 -2.29; Si 2.03 0.99 -1.62; Si 0.50 -2.72 -0.37; W -2.72 0.58 0.17; Si -1.34 -1.52 2.12; N 1.90 2.21 -0.37; N -2.59 -0.98 -1.11; Si -0.62 -0.32 -3.02; Si 1.40 2.48 1.27; W 2.72 -1.60 -0.93; W -0.65 0.71 3.17"}, "moving_most_across_the_top": "Si, 2.8 Å from the guest", "at_the_end": {"neighbours": {"N": {"count": 6, "shortest_Å": 2.27, "mean_Å": 2.71}, "Si": {"count": 5, "shortest_Å": 2.85, "mean_Å": 3.03}, "W": {"count": 7, "shortest_Å": 2.86, "mean_Å": 3.6}}, "charge_e": 1.69, "volume_Å³": 18.3, "moment_μB": 0.0}, "jump_Å": 3.03, "neighbours_left_behind": 9, "other_atoms_that_moved_over_1_Å": ["N 1.3", "W 1.2", "Si 1.2"], "band": [[0.0, 0.0], [0.2, 1.14], [0.3, 1.55], [0.6, 2.19], [1.4, 2.23], [1.7, 2.96], [1.9, 3.32], [2.3, 3.56], [2.5, 3.86], [2.8, 3.47], [3.0, 3.44]], "other_bands'_tops_eV": ["3.74 (to no well)"], "proposed_paths_that_gave_no_band": 1, "moved_with_spin": false, "rise_in_the_cell's_pressure_from_start_to_top_GPa": 2.1}}], "run_times": ["a search for paths on the learned potential PET-MAD-S 1.6 (113 atoms): 4,645 s on 16 vCPUs (Intel Xeon).", "r²SCAN relaxations and elastic bands in our DFT code, for a guest in a void, 14 runs (113 atoms): 21 to 154 s each on one H100.", "searches for saddles and their ends with a learned potential, and not DFT, 9 runs (113 atoms): 12 to 90 s each on one shared H100.", "a search for paths on the learned potential PET-MAD-S 1.6, 3 runs (113 atoms): 1,469 to 1,983 s each on 4 vCPUs (AMD EPYC, Intel Xeon).", "searches for lower electronic states, and single points in r²SCAN, PBEsol and RPBE, in our DFT code, 9 runs (112 to 113 atoms): 30 to 136 s each on one H100.", "r²SCAN relaxation of an element's crystal in our DFT code (4 atoms): 338 s on 8 vCPUs (AMD EPYC).", "PBEsol relaxation of an element's crystal in our DFT code (4 atoms): 19 s on 8 vCPUs (AMD EPYC).", "RPBE relaxation of an element's crystal in our DFT code (4 atoms): 20 s on 8 vCPUs (AMD EPYC).", "searches for lower electronic states, and single points in r²SCAN, PBEsol and RPBE, in our DFT code, 2 runs (112 atoms): 32 s each on one H200."]}